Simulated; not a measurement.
{"formula": "Tl2PdPt3S6", "space_group": "P-3m1", "property": "orbital make-up of the electronic states", "method": {"name": "r²SCAN, with Löwdin's projections of the states", "program": "our DFT code", "known_error": "In our tests on 61 crystals, our DFT code and VASP agreed within 0.05 eV on a centre and 1 point on a share nine times in ten, but another choice of orbitals often changes a share by 10 to 60% of itself, and typically moves a centre by 0.1 eV, or by 0.3 for an early metal's d and 0.7 for a metal's p."}, "notes": ["Our DFT code projects the states on free atoms' orbitals, made orthogonal by Löwdin's method, and our own script averages over energy, so counts and shares are approximate.", "A shell's centre is the mean energy of the middle 80% of its filled states, over all its element's atoms, and its marks are the means around their 10% and 90% points. Its count includes its share of the bonds, so a formally empty shell has one too.", "Energies are from the valence-band top, and states are counted down to −12 eV, or −17 for Tl 6s, Tl 6p and S 3p. A shell may have gaps between its marks, so its centre is a mean and needn't be a level. Weight in a distant band can pull a mark far out, and the centre too.", "The shares of the highest filled and the lowest empty state are means over any states that are degenerate with them. Those within 0.3 eV can differ, since a flatter band nearby can outweigh that state.", "The rest of the states lies in shells that aren't named, such as most elements' outer s, or in no orbital, as between the atoms. Most metals' empty p shells aren't projected on, so their neighbours' counts and shares take in part of that weight.", "These states are calculated without spin–orbit coupling, which would split Pt 5d and Tl 6p."], "caution": "The crystal's structure or ground state is in some doubt; see the notes after the results.", "structure": {"cell": {"a": 7.149, "c": 5.915}, "sites": [["Tl", "2d", "1/3", "2/3", 0.3795], ["Pd", "1a", 0, 0, 0], ["Pt", "3e", 0.5, 0, 0], ["S", "6i", 0.1706, 0.8294, 0.802]], "relaxed_in": "r²SCAN", "starting_structure": "a calculated one from the Open Quantum Materials Database"}, "values": {"filled_shells": {"Tl 6s": {"electrons_per_atom": 1.9, "centre_eV": -4.96, "lower_mark_eV": -6.9, "upper_mark_eV": -1.0}, "Tl 6p": {"electrons_per_atom": 1.0, "centre_eV": null, "lower_mark_eV": null, "upper_mark_eV": -1.3}, "Pd 4d": {"electrons_per_atom": 8.6, "centre_eV": -3.91, "lower_mark_eV": -5.9, "upper_mark_eV": -2.0}, "Pt 5d": {"electrons_per_atom": 8.6, "centre_eV": -3.19, "lower_mark_eV": -5.8, "upper_mark_eV": -1.2}, "S 3p": {"electrons_per_atom": 4.4, "centre_eV": -3.66, "lower_mark_eV": -6.4, "upper_mark_eV": -0.9}}, "shares_within_0.3_eV_of_the_valence_band_top_percent": {"S 3p": 46, "Pt 5d": 30, "Tl 6s": 15, "Tl 6p": 2, "Pd 4d": 2, "the rest": 5}, "shares_within_0.3_eV_of_the_conduction_band_bottom_percent": {"S 3p": 44, "Pd 4d": 22, "Tl 6p": 12, "Pt 5d": 9, "Tl 6s": 5, "the rest": 8}, "shares_of_the_highest_filled_state_percent": {"S 3p": 50, "Pt 5d": 29, "Tl 6s": 16, "Tl 6p": 1, "the rest": 4}, "shares_of_the_lowest_empty_state_percent": {"S 3p": 39, "Pd 4d": 24, "Tl 6p": 17, "Pt 5d": 8, "Tl 6s": 3, "the rest": 9}}, "ground_state": {"method": "r²SCAN", "program": "our DFT code", "energy_above_hull_meV_per_atom": 25, "magnetic_order": "none"}, "notes_on_the_results": {"notes": ["Part of Tl 6p lies far down, among the s bands, which pull its lower mark down to −13.2 eV, and can pull its centre too, which comes out at −4.35 eV, so neither is given as a value.", "The remaining notes are on the crystal's structure and ground state.", "Without spin–orbit coupling, a narrow gap in r²SCAN of a compound of Sb, Te, Hg or Tl can be too wide as well as too narrow."]}, "run_times": {"this_property": ["Our DFT code, r²SCAN single point with density of states (12 atoms, 5×5×5 k-mesh, 810-point k-mesh for the density of states): 19 s on 16 vCPUs (Intel Xeon)."]}}